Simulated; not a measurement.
{"step": "Si2Cl6* → SiCl2SiCl3* + Cl*", "face": "NbSi₂(10-12)", "about": "Part of a network of reactions for the thermal atomic layer deposition of NbSi2 on itself. The slab was cut from the crystal at rev-vdW-DF2's lattice (a = 4.810, c = 6.607 Å), and is 7.6 Å thick, with its lowest 52% of atoms held and Si outermost. In rev-vdW-DF2 it had the lowest surface energy, by only 1 to 3%, of 24 endings of 6 low-index faces that aren't polar, each in its smallest cell, at chemical potentials midway between those of the film's equilibria with its two neighbouring solids. In rev-vdW-DF2's tests of this slab with Cl, CO and an adatom, a finer k-mesh than the energies' moved an energy of adsorption by up to 0.006 eV (0.5%), a wider cell (where the site was the same) by 0.01 eV (1.0%), and more held layers by 0.03 eV (2.5%), where the percentages are of those energies' mean size.", "method": "Plane-wave PAW DFT in our DFT code. rev-vdW-DF2 made the structures and vibrations, from starts that learned potentials proposed, and r²SCAN+rVV10, optB88-vdW and RPBE are single points on those structures. optB88-vdW is close kin to rev-vdW-DF2, so their agreement shows little, and RPBE has no dispersion, so it binds large fragments too weakly. A star marks what is adsorbed. Each fragment is alone in its cell on a clean face, where a film that grows is crowded and rough. Energies are electronic, with no zero-point energy unless they say so. The slab is Nb27Si60, with its lowest 45 atoms held, in a cell of 1.53 nm² by 27.5 Å, with a dipole correction. Its k-mesh is 2×2 shifted for structures and 3×3 shifted for energies, which are extrapolated from a Gaussian smearing of 0.2 eV. Each energy had a search for lower electronic states. rev-vdW-DF2's also tested for a magnet, and the other methods have spin only where it found one. Wavenumbers are with the slab held still, so by the reduced mass the stretch of a bond to one of its atoms is too low, by up to about half where that atom is much the lighter. Reactants and products are each at their lowest found, and apart, from runs that aren't among those timed here. For a metal complex that any cycle doses, a whole silane, H2, O2, O3 and N2O, that is only among the forms in which it lands from the gas. Free molecules and solids were relaxed in rev-vdW-DF2 too, in cells and meshes of their own, and each method has one cutoff for them and the slab. Atoms count as bonded within 1.22 times the sum of their covalent radii plus 0.1 Å, and hollows of different stacking aren't told apart.", "search": "The learned potential PET-MAD began 18 scans and 40 guesses with the bonds half made, and refined the lowest, which it also tried at 24 other places. Another learned potential climbed from 32 copies of the lowest tops. DFT tried 4 of the lowest paths, and a lower one may exist. Moves between sites and conformers are taken to be faster than the step. One calculator jumped between all these structures, which is the likely cause of any warning on its trajectory's energy.", "known_errors": ["Against 15 barriers of small molecules on Ru, Rh, Ir and NiAl, derived from measurements (three are those of functionals that match molecular beams, one of them RPBE), the mean absolute error was 0.41 eV (46% of the mean size) in rev-vdW-DF2, 0.50 (55%) in r²SCAN+rVV10, 0.35 (39%) in optB88-vdW and 0.16 (18%) in RPBE. On average rev-vdW-DF2 put the 7 from the gas 0.56 eV (77%) too low, the 5 splittings on the surface 0.29 eV (31%) too low and the 3 recombinations 0.28 eV (22%) too high. In rev-vdW-DF2, 29 differences between them of over 0.2 eV (0.87 on average) were 58% off, and 86% had the right sign. So rev-vdW-DF2 missed our pass mark (0.2 eV and 25%, with differences under 50% off and 85% right in sign). RPBE met it. Trends between faces are barely tested. No measured case had a halogen, a precursor or a large ligand, or was on Mo or a silicide.", "A random 162 steps were searched again on PET-MAD alone, about three times as hard and from another seed. In rev-vdW-DF2 its top was over 0.1 eV lower (about 14% of a typical barrier) in 24, and that much higher in 11. Only 10 of the lower ones were converged saddles that lead to the products, and those were at most 0.5 eV lower.", "As a test of the program alone, VASP made r²SCAN+rVV10 single points on the same structures for 1099 steps of smaller fragments without spin. Its barriers differed from our DFT code's by a mean 0.004 eV (0.6% of their mean size), and by at most 0.03."], "outcome": "The top is a saddle that was converged on DFT's forces, with a negative curvature along its mode. DFT relaxations from its two sides gave the structures before and after it. Those could stop at 0.05 eV/Å, so either may be a shelf and no true minimum.", "top_above_the_reactants_eV": {"rev-vdW-DF2": 0.29, "r²SCAN+rVV10": 0.4, "optB88-vdW": 0.33, "RPBE": 0.71, "range": "0.42 eV, 97% of their mean size (0.11 eV without RPBE)"}, "top_above_the_free_molecule_eV": {"rev-vdW-DF2": -0.23, "r²SCAN+rVV10": -0.14, "optB88-vdW": -0.34, "RPBE": 1.14, "range": "1.48 eV, 320% of their mean size (0.20 eV without RPBE)", "signs": "differ, but only by RPBE's"}, "reaction_energy_eV": {"rev-vdW-DF2": -1.35, "r²SCAN+rVV10": -1.31, "optB88-vdW": -1.23, "RPBE": -0.79, "range": "0.56 eV, 48% of their mean size (0.12 eV without RPBE)", "signs": "agree"}, "rates": {"about": "By transition-state theory, at kT/h over the highest in free energy of the top and the two sides, with no tunnelling, diffusion or count of equivalent paths. Where two fragments meet, a constant is per site, and is to be multiplied by both coverages. The adsorbate's atoms vibrate harmonically on a rigid slab, with imaginary modes and those under 50 cm⁻¹ raised to that, which understates the entropy of what is loosely bound.", "°C": [200, 300, 400], "forward": {"rev-vdW-DF2_zero_point_change_to_the_top_eV": -0.02, "rev-vdW-DF2_prefactor_over_the_top_at_300_°C_per_s": "1.1e+12", "log10_rate_constant_per_s": {"rev-vdW-DF2": [9.2, 9.7, 10.1], "r²SCAN+rVV10": [8.0, 8.7, 9.2], "optB88-vdW": [8.7, 9.3, 9.7], "RPBE": [4.7, 6.0, 6.9], "range": [4.5, 3.7, 3.2], "range_without_RPBE": [1.2, 1.0, 0.9]}}, "backward": {"rev-vdW-DF2_zero_point_change_to_the_top_eV": 0.0, "rev-vdW-DF2_prefactor_over_the_top_at_300_°C_per_s": "2.2e+12", "log10_rate_constant_per_s": {"rev-vdW-DF2": [-5.2, -2.1, 0.0], "r²SCAN+rVV10": [-5.9, -2.8, -0.5], "optB88-vdW": [-4.3, -1.4, 0.6], "RPBE": [-3.6, -0.8, 1.1], "range": [2.3, 2.0, 1.6], "range_without_RPBE": [1.6, 1.4, 1.1]}}, "from_the_gas": {"about": "Of an ideal gas that is trapped at every collision, and then either leaves or takes this step, on 15 sites a nm².", "collisions_per_site_and_s_at_10_Pa": [4900.0, 4500.0, 4100.0], "log10_chance_per_collision": {"rev-vdW-DF2": [-3.0, -3.2, -3.3], "r²SCAN+rVV10": [-4.0, -4.0, -4.1], "optB88-vdW": [-1.9, -2.3, -2.6], "RPBE": [-17.6, -15.3, -13.6], "range": [15.7, 13.0, 11.0], "range_without_RPBE": [2.1, 1.7, 1.5]}}}, "in_rev-vdW-DF2": {"apart": {"Si2Cl6*": "no bond to the slab", "Cl*": "Cl to 1 Nb and 1 Si", "SiCl2SiCl3*": "Si to 1 Nb and 1 Si"}, "along_the_path": {"before": {"eV_against_the_top_on_the_structures_mesh": -0.28, "parting_Si5–Cl6_Å": 2.05, "bonded": "no bond to the slab"}, "top": {"eV_against_the_top_on_the_structures_mesh": 0.0, "parting_Si5–Cl6_Å": 2.21, "bonded": "Si to 1 Si; Cl to 1 Nb"}, "after": {"eV_against_the_top_on_the_structures_mesh": -0.88, "parting_Si5–Cl6_Å": 3.58, "bonded": "Si to 1 Si; Cl to 1 Nb and 1 Si"}}, "at_the_top": {"bonds_to_the_slab_Å": {"Si5–Si(s)": [2.92], "Cl6–Nb(s)": [2.67]}, "own_bonds_Å": {"Cl1–Si2": 2.06, "Si2–Cl3": 2.06, "Si2–Cl4": 2.05, "Si2–Si5": 2.38, "Si5–Cl6": 2.21, "Si5–Cl7": 2.1, "Si5–Cl8": 2.07}, "bader_charge_e": -0.37, "bader_charges_e": {"Cl1": -0.74, "Si2": 2.09, "Cl3": -0.73, "Cl4": -0.71, "Si5": 1.87, "Cl6": -0.7, "Cl7": -0.71, "Cl8": -0.73}, "work_function_eV": {"clean": 4.98, "with_it": 5.28}, "d_band_centre_of_the_bonded_atoms_when_clean_eV": 0.64, "largest_move_of_a_slab_atom_Å": 0.19, "wavenumbers_cm-1": "37i 15 32 38 48 60 72 75 98 101 126 132 165 173 182 208 238 273 377 433 490 533 541 561", "structure_Å": "Cl1 0.00 0.00 2.68; Si2 -1.62 -1.04 3.43; Cl3 -1.71 -2.91 2.56; Cl4 -1.30 -1.32 5.43; Si5 -3.63 0.09 2.88; Cl6 -4.08 2.04 1.95; Cl7 -4.01 0.87 4.80; Cl8 -5.20 -1.23 2.61; Si(s) -2.95 -0.33 0.08; Nb(s) -4.55 1.70 -0.66"}}, "notes": ["Si2Cl6* is taken as it lands from the gas, with no full bond from its Si to the slab. A form with one may be much lower, and may be the one in which it lands on another face.", "In RPBE the reactant lies above the free molecule at this structure, so that method's rates here mean little."], "run_times": ["a search for a fragment's poses with the learned potential PET-MAD (95 atoms): 624 s on 16 vCPUs (AMD EPYC).", "a search for a step's saddles with the learned potential PET-MAD (95 atoms): 2,530 s on 16 vCPUs (AMD EPYC).", "rev-vdW-DF2 search for a saddle and its ends in our DFT code, with the learned potential PET-MAD choosing the steps, 2 runs (95 atoms): 833 to 1,617 s each on 16 vCPUs (AMD EPYC).", "rev-vdW-DF2 relaxation of a slab in our DFT code (87 atoms): 33 s on 16 vCPUs (AMD EPYC).", "rev-vdW-DF2 single point on a slab in our DFT code, with a search for lower electronic states, 3 runs (87 to 95 atoms): 26 to 355 s each on 16 vCPUs (AMD EPYC).", "r²SCAN+rVV10 single point on a slab in our DFT code, with a search for lower electronic states, 2 runs (87 to 95 atoms): 167 to 214 s each on 16 vCPUs (AMD EPYC).", "optB88-vdW single point on a slab in our DFT code, with a search for lower electronic states, 2 runs (87 to 95 atoms): 63 to 82 s each on 16 vCPUs (AMD EPYC).", "RPBE single point on a slab in our DFT code, with a search for lower electronic states, 2 runs (87 to 95 atoms): 49 to 60 s each on 16 vCPUs (AMD EPYC).", "searches for saddles and their ends with a learned potential, and not DFT (95 atoms): 24 s on one shared H100.", "rev-vdW-DF2 force constants of an adsorbate by finite differences in our DFT code, 2 runs (95 atoms): 567 to 614 s each on 16 vCPUs (AMD EPYC)."]}